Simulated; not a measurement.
{"formula": "Li3MnH7", "space_group": "Cm", "property": "magnetic ground state among collinear orders", "method": {"name": "r²SCAN", "program": "dft", "known_error": "On insulators without a U in our tests, it told rightly whether a magnet has a net moment or is an antiferromagnet in 124 of 135, missed measured ordered moments by 0.4 μB on average, and gave an order to 9 of 22 that really have none. Its competing phases and elements may have used any of our builds. Put on one zero, their energies agreed within 0.13 meV per atom in nine of ten, but about one magnetic run in fifty ended in another state."}, "notes": ["The moments are spins alone, and a site's is that within a sphere whose radius is about 0.4 of its atom's shortest bond."], "caution": "Some of these results are doubtful; see the notes after them.", "values": {"magnetic_order": "antiferromagnetic", "kind_of_order_is_decided_in_this_method": true, "net_moment_μB_per_formula_unit": 0.0, "site_moments_μB": {"Mn": [0.82, -0.82]}, "list_of_orders": [{"order": "the ground state's order (spins opposed in none of the Mn–Mn pairs at 4.69 Å, none at 4.79 Å and all at 4.85 Å)", "energy_meV_per_magnetic_atom": -4.6}, {"order": "spins opposed in half of the Mn–Mn pairs at 4.69 Å, half at 4.79 Å and 3/4 at 4.85 Å", "energy_meV_per_magnetic_atom": -2.7}, {"order": "spins opposed in all of the Mn–Mn pairs at 4.69 Å, none at 4.79 Å and half at 4.85 Å", "energy_meV_per_magnetic_atom": -0.9}, {"order": "spins opposed in all of the Mn–Mn pairs at 4.69 Å, all at 4.79 Å and half at 4.85 Å", "energy_meV_per_magnetic_atom": -0.8}, {"order": "parallel spins", "energy_meV_per_magnetic_atom": 0}]}, "structure": {"cell": {"a": 6.711, "b": 7.02, "c": 4.691, "beta": 134.5}, "sites": [["Li", "2a", 0, 0, 0], ["Li", "4b", 0.0331, 0.2686, 0.5139], ["Mn", "2a", 0.5155, 0, 0.9782], ["H", "2a", 0.2164, 0, 0.8329], ["H", "2a", 0.3454, 0, 0.5104], ["H", "2a", 0.6886, 0, 0.4516], ["H", "4b", 0.2353, 0.3709, 0.0489], ["H", "4b", 0.447, 0.2171, 0.9539]], "relaxed_in": "r²SCAN", "starting_structure": "a calculated one from the Alexandria database"}, "ground_state": {"method": "r²SCAN", "program": "dft", "energy_above_hull_meV_per_atom": 44}, "notes_on_the_results": {"notes": ["By their coarse meshes of k-points, the list's energies can be several meV off.", "Spins are parallel out to 4.79 Å, and opposed in all of the Mn–Mn pairs at 4.85 Å and in none at 6.69 Å. The spins form alternating (010) layers, 3.5 Å apart.", "This is the lowest state found from nine collinear starts. The list's distances and energies, per Mn, are from rougher runs with fewer k-points, on the structure relaxed from parallel spins. With the full k-points, and relaxed only where that promised a gain, this state lies 4.6 meV per Mn below parallel spins. Relaxing this order promised next to no gain, so its structure is the one to which the parallel start relaxed. The list leaves out further states, from −0.7 up.", "By our own fit to the orders' energies, the couplings compete. So a non-collinear order, which this search leaves out, is likely to be lower.", "Without a U, the gap in r²SCAN of a compound with moments on an open d shell can be several times too narrow."]}}